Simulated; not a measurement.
{"formula": "InGaSiF6", "space_group": "P3m1", "property": "lattice thermal conductivity", "of": {"temperature_K": 300}, "method": {"name": "the phonons' Boltzmann equation by relaxation times, with three-phonon and isotope scattering, and wave-like tunnelling between branches, on forces from r²SCAN", "program": "The DFT code and phono3py 4.13, with our own scripts for the force constants", "known_error": "In our tests near 300 K, some in PBEsol, crystals that were too anharmonic for this method or had imaginary modes came out at 0.3 to 4 times the measured value."}, "notes": ["In and Ga are ordered here on sites with like surroundings, over which a real sample may mix them at random. The conductivity is the ordered model's. Scattering by disorder is left out, so the disordered alloy's may be several times lower, above all where it mixes unlike masses.", "An element's sites are numbered in the order in which the structure lists them.", "The remaining notes are on the crystal's structure and ground state.", "The gap of a halide in r²SCAN is typically 25 to 35% too narrow, by our tests."], "caution": "Some of these results are doubtful; see the notes after them.", "values": {"conductivity_W_per_m_K": null}, "structure": {"cell": {"a": 5.654, "c": 5.002}, "sites": [["In", "1a", 0, 0, 0], ["Ga", "1b", "1/3", "2/3", 0.4534], ["Si", "1c", "2/3", "1/3", 0.5932], ["F", "3d", 0.5236, 0.4764, 0.7876], ["F", "3d", 0.8091, 0.1909, 0.401]], "relaxed_in": "r²SCAN", "starting_structure": "a calculated one from the Alexandria database"}, "ground_state": {"method": "r²SCAN", "program": "dft", "energy_above_hull_meV_per_atom": 71, "magnetic_order": "none"}, "notes_on_the_results": {"notes": ["The conductivity isn't settled, since the fitted force constants give imaginary phonons, among them one of 23i cm⁻¹ at H (in the Brillouin zone of P3m1), with 58% of its kinetic energy on Ga, 25% on In and 17% on F (13% on F1), so the crystal may be unstable at 0 K in this method, though the error from the fit or the k-points can be as large in a soft mode.", "With the imaginary modes simply left out, phono3py gives 0.75 W/(m K) at 300 K, as a mean over directions, with principal values from 0.67 to 0.79. That is by relaxation times and tunnelling, and without four-phonon scattering. It may be far off, and counts as no value. In our test in DFT, five real crystals with modes of up to 110i cm⁻¹ came out at 0.3 to 1.9 times their measured conductivities.", "In its harmonic spectrum, by frozen waves, a mode at Γ or on the zone's boundary is too soft, beside the calculation's noise, to be sure of its frequency or that it's real."]}, "run_times": {"this_property": ["Drawing of randomly displaced supercells: 2 s on 4 vCPUs (AMD EPYC).", "r²SCAN single point, 122 runs: from 6 s (27 atoms, 12 k-points) to 21 s (36 atoms, 12 k-points) on 4 vCPUs (AMD EPYC), summing to 25 min.", "r²SCAN single point, 40 runs (45 atoms): from 5 s (9 k-points) to 12 s (12 k-points) on 16 vCPUs (AMD EPYC), summing to 6.2 min.", "r²SCAN DFPT permittivity and Born charges with their ground state (9 atoms, 80 k-points, further k-points of its own for the field's response): 17 s on 4 vCPUs (AMD EPYC).", "phono3py, harmonic phonons, after a fit of force constants to given forces (9 atoms, 1,331 q-points): 36 s on 16 vCPUs (AMD EPYC).", "phono3py, phonon Boltzmann transport by relaxation times with three-phonon scattering, after a fit of force constants to given forces (9 atoms, 1,331 q-points): 2.0 min on 16 vCPUs (AMD EPYC).", "Together these used 4.0 vCPU-hours."]}}